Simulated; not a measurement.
{"formula": "BPO4", "space_group": "I-4", "property": "the electronic and static permittivities, Born charges and optical vibrations at Γ", "method": {"name": "the dielectric response, starting from the crystal as relaxed in revPBE+D3", "program": "our DFT code", "run_in": "revPBE+D3", "as_run": ["Our DFT code calculated the response to a field and the vibrations at Γ by perturbation theory in revPBE+D3, for the relaxed crystal."], "by_quantity": ["birefringence: revPBE+D3, of the electrons alone, at long wavelengths; in size", "refractive index: revPBE+D3, of the electrons alone, at long wavelengths"], "in_general": "Perturbation theory gives the electronic permittivity and, except in most magnets, the Born charges. Where it can't take the ground state's functional, another stands in. Harmonic vibrations give the ions' part. Against measurements, r²SCAN's electronic permittivity was typically 5% off (HSE06's 2%), at worst 31% high or 66% low, and the top frequency 3%. Across 120 crystals, r²SCAN's static permittivity was typically 4% off below 20, and 21% above. Our DFT code gives the electrons' response and force constants. A repeat uses VASP. Our own scripts take slopes where runs give only forces or Berry phases, impose symmetry and sum rules, find the modes, and apply Gonze and Lee's formulas."}, "notes": ["Our DFT code calculated the response to a field and the vibrations at Γ by perturbation theory in revPBE+D3, for the relaxed crystal."], "values": {"electronic_permittivity": 2.66, "static_permittivity": 5.0, "refractive_index": 1.632, "birefringence": 0.012, "lowest_optical_vibration_at_Γ_in_cm⁻¹": 241, "highest_vibration_at_Γ_without_the_longitudinal_shift_in_cm⁻¹": 1072, "highest_vibration_at_Γ_with_the_longitudinal_shift_in_cm⁻¹": 1221}, "structure": {"cell": {"a": 4.328, "c": 6.71}, "sites": [["B", "2a", 0, 0, 0], ["P", "2c", 0, 0.5, 0.25], ["O", "8g", 0.1477, 0.2405, 0.123]], "relaxed_in": "revPBE+D3", "starting_structure": "a measured one from the Crystallography Open Database"}, "notes_on_the_results": {"notes": ["Electronic permittivity ε∞, with the ions held: 2.65 in the plane of a and b and 2.69 along c, with a mean of 2.66. Well below the gap and above the vibrations, the mean gives a refractive index of 1.632, and the birefringence is 0.012, with the higher index for a field along c.", "Born charges in e, as means over directions: B +2.74, P +3.71, O −1.61 (principal values −2.83, −1.06 and −0.95).", "Static permittivity, with the ions free and the cell held: 4.83 in the plane of a and b and 5.43 along c, with a mean of 5.03. Of the 2.37 that the ions add to the mean, 0.54 comes from the vibration at 901 cm⁻¹ (kinetic energy 75% B and 20% O), 0.42 from that at 596 cm⁻¹ (55% O, 30% P and 15% B) and 0.41 from that at 1028 cm⁻¹ (67% O and 33% P). The lowest vibration that adds 0.1 or more is at 515 cm⁻¹ (68% O and 29% P), and adds 0.40. The polar vibrations' mean frequency, weighted by what each adds and taken over inverse squares, is 721 cm⁻¹. That leaves out those under 515 cm⁻¹, which together add only 0.09.", "Optical vibrations at Γ, without the longitudinal shift, in cm⁻¹: 241* (×2), 443, 486, 515*, 587*, 596* (×2), 892*, 901* (×2), 1007*, 1028* (×2), 1072. Those marked * are infrared-active. The lowest one's kinetic energy is 98% O, and the highest one's 100% O. With the field that a long polar wave brings, the highest frequency in any direction is 1221 cm⁻¹, and that vibration's kinetic energy is 56% O, 24% P and 20% B."]}, "run_times": {"this_calculation": ["Our DFT code, revPBE+D3 DFPT Γ-point phonons, permittivity and Born charges with their ground state (6 atoms, 144 k-points): 21 s on 4 vCPUs (AMD EPYC)."]}}